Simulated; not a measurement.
{"formula": "CaTi2Sb2O", "space_group": "P4/mmm", "property": "relaxed structure and formation energy", "method": {"name": "r²SCAN", "program": "dft", "known_error": "On compounds other than oxides and halides in our tests, it missed measured formation enthalpies by 0.06 eV per atom and volumes by 1.6% on average. Its competing phases and elements may have used any of our builds. Put on one zero, their energies agreed within 0.13 meV per atom in nine of ten, but about one magnetic run in fifty ended in another state."}, "notes": ["A learned potential took the relaxation's first steps, and DFT finished it. No distortion of lower symmetry was looked for, except any that an order of spins or orbitals brings, so the crystal may be unstable against one.", "The values with spin–orbit coupling rest on a further run, with no atom moved and the spins started along c. All the others leave it out.", "The hull is built from a list of measured and predicted phases of these elements, in the same method. Most of those were relaxed by a learned potential and then loosely by DFT, which in a few left the potential's cell as it was.", "In our tests the cohesive energies of 22 transition metals missed by 0.4 eV per atom on average, and a compound carries its elements' errors in proportion.", "The states at the Fermi level are averaged over about 0.1 eV.", "Our list of phases has no other structure of this formula, so none was compared.", "r²SCAN can give a metal moments that are too large, or that the real one lacks, and can choose the wrong order."], "caution": "Some of these results are doubtful; see the notes after them.", "values": {"formation_energy_eV_per_atom": -1.456, "energy_above_hull_meV_per_atom": 49, "cohesive_energy_eV_per_atom": 4.69, "band_gap_eV": 0.0, "states_at_fermi_level_per_eV_per_atom": 0.16, "unenhanced_sommerfeld_coefficient_mJ_per_K2_per_mol_of_atoms": 0.37, "density_g_per_cm3": 5.15, "volume_Å3_per_atom": 21.24, "magnetic_order": "antiferromagnetic", "kind_of_order_is_decided_in_this_method": true, "net_moment_μB_per_formula_unit": 0.0, "formation_energy_with_spin_orbit_eV_per_atom": -1.456, "band_gap_with_spin_orbit_eV": 0.0, "states_at_fermi_level_with_spin_orbit_per_eV_per_atom": 0.18, "dimensions_of_bonding": 3, "is_polar": false, "nearest_neighbours_Å": {"Ti–O": 2.03, "Ti–Sb": 2.88, "Ca–Sb": 3.4}, "neighbours": {"Ca": "8 Sb at 3.40 Å", "Ti": "2 O at 2.03 Å (180° apart), 4 Ti at 2.87 Å and 4 Sb at 2.88 Å", "Sb": "4 Ti at 2.88 Å and 4 Ca at 3.40 Å", "O": "4 Ti at 2.03 Å [OTi₄ square]"}, "shortest_distances_of_other_pairs_Å": {"Sb–Sb": 3.65}, "lowest_mixture_of_other_formulas": [{"formula": "CaTi3Sb4", "space_group": "Fmmm", "share_of_atoms": 0.593, "formation_energy_eV_per_atom": -0.718, "structure_is_from": "our own calculations"}, {"formula": "TiO", "space_group": "P-62m", "share_of_atoms": 0.185, "formation_energy_eV_per_atom": -2.804, "structure_is_from": "the Materials Project"}, {"formula": "Ca4Sb2O", "space_group": "I4/mmm", "share_of_atoms": 0.13, "formation_energy_eV_per_atom": -1.861, "structure_is_from": "the Materials Project"}, {"formula": "CaTiO3", "space_group": "Pnma", "share_of_atoms": 0.093, "formation_energy_eV_per_atom": -3.447, "structure_is_from": "the Materials Project"}], "energy_above_that_mixture_meV_per_atom": 49}, "structure": {"cell": {"a": 4.056, "c": 7.747}, "sites": [["Ca", "1a", 0, 0, 0], ["Ti", "2e", 0, 0.5, 0.5], ["Sb", "2h", 0.5, 0.5, 0.2357], ["O", "1b", 0, 0, 0.5]], "relaxed_in": "r²SCAN", "before_relaxation": {"source": "a calculated one, made by putting other elements into a structure from the Materials Project or the Crystallography Open Database and relaxing it with the learned potential PET-OMat", "space_group": "P4/mmm", "cell": {"a": 4.041, "c": 7.739}, "sites": [["Ca", "1a", 0, 0, 0], ["Ti", "2e", 0, 0.5, 0.5], ["Sb", "2h", 0.5, 0.5, 0.2299], ["O", "1b", 0, 0, 0.5]]}}, "notes_on_the_results": {"notes": ["In a separate calculation of its elastic constants at 0 K, a strain lowered the structure's energy, so it came out mechanically unstable. These values are for it undistorted.", "The formation energy is relative to fcc Ca, ω-Ti (lower in r²SCAN than its usual form), rhombohedral Sb and O₂ molecules.", "In its magnetic order, a distortion shifts atoms by up to 0.03 Å, which is averaged out in the structure that is given.", "It has no gap, as the valence and conduction bands overlap, by at least 0.27 eV.", "With spin–orbit coupling it has no gap, as the valence and conduction bands overlap by at least 0.21 eV. Without it there is none, as they overlap by at least 0.27 eV. The two overlaps come from different k-points, so a change in them needn't all be the coupling's.", "Its bands, in r²SCAN, touch or overlap only slightly, and that functional can close a real gap."]}, "run_times": {"relaxation_and_ground_state": ["The learned potential PET-MAD, first guess at the structure, which DFT may not use (6 atoms): 9 s on 4 vCPUs (AMD EPYC).", "r²SCAN single point, 2 runs (6 atoms, spin-polarised): 5 s (64 k-points) and 12 s (720 k-points) on 4 vCPUs.", "r²SCAN relaxation (6 atoms, 294 k-points, spin-polarised, 5 steps): 18 s on 4 vCPUs (Intel Xeon 6975P-C).", "r²SCAN single point, 8 runs (light settings): from 8 s (6 atoms, 384 k-points) to 39 s (12 atoms, 196 k-points, spin-polarised) on 4 vCPUs, summing to 2.6 min.", "r²SCAN single point, 7 runs (spin-polarised): from 10 s (12 atoms, 200 k-points, light settings) to 20 s (24 atoms, 200 k-points) on 16 vCPUs (AMD EPYC), summing to 93 s.", "r²SCAN relaxation (24 atoms, 75 k-points, spin-polarised, 6 steps): 22 s on 16 vCPUs (Intel Xeon).", "r²SCAN single point with band energies, 2 runs (24 atoms, 200 k-points, spin-polarised): 37 s (bands at 17 k-points) and 63 s (bands at 61 k-points) on 16 vCPUs (AMD EPYC).", "r²SCAN single point with density of states (24 atoms, 75 k-points, 600-point k-mesh for the density of states, spin-polarised): 43 s on 16 vCPUs (AMD EPYC).", "r²SCAN+SOC single point with density of states (24 atoms, 75 k-points, 600-point k-mesh for the density of states): 2.5 min on 16 vCPUs (AMD EPYC).", "r²SCAN+SOC single point with band energies (24 atoms, 75 k-points, bands at 10 k-points): 62 s on 16 vCPUs (AMD EPYC).", "Together these used 2.3 vCPU-hours."]}}